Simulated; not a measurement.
{"formula": "CoIr5Ga4", "space_group": "P4/mmm", "property": "Mössbauer parameters", "of": {"nucleus": "193Ir"}, "method": {"name": "r²SCAN", "program": "dft", "known_error": "These runs use the DFT code's usual PAW data, as the ground state did."}, "notes": ["The hyperfine field rests on the calculated magnetic order, leaves out its orbital and dipolar parts, which can be as large, and isn't given as a value. It has hardly been tested at this nucleus, and may be several times off.", "Spin–orbit coupling is left out, which can move the gradients at and beside Ir. In our tests it moved some heavy elements' by next to nothing, and Bi's in Bi₂Se₃ by over half.", "The gradients are those of the magnetic state, whose order, uneven filling of the orbitals or slight distortion can give a site a gradient or an asymmetry that the structure's symmetry forbids.", "The remaining notes are on the crystal's structure and ground state.", "r²SCAN puts the magnetic metals Cr, Fe and Co too low in energy beside many of their compounds, so one that has been made can seem unstable, most of all where that element is among its competing phases.", "r²SCAN can give a metal moments that are too large, or that the real one lacks, and can choose the wrong order."], "caution": "Some of these results are doubtful; see the notes after them.", "structure": {"cell": {"a": 3.018, "c": 15.014}, "sites": [["Co", "1a", 0, 0, 0], ["Ir", "1d", 0.5, 0.5, 0.5], ["Ir", "2h", 0.5, 0.5, 0.0996], ["Ir", "2h", 0.5, 0.5, 0.2997], ["Ga", "2g", 0, 0, 0.1943], ["Ga", "2g", 0, 0, 0.3984]], "relaxed_in": "r²SCAN", "starting_structure": "a calculated one from the Alexandria database"}, "values": {"sites": {"Ir1": {"isomer_shift_mm_per_s": -1.25, "quadrupole_splitting_mm_per_s": -0.31, "Vzz_1e21_V_per_m2": -2.02, "asymmetry": 0, "Vzz_axis": "along c", "contact_hyperfine_field_T": null}, "Ir2": {"isomer_shift_mm_per_s": -0.76, "quadrupole_splitting_mm_per_s": -0.13, "Vzz_1e21_V_per_m2": -0.85, "asymmetry": 0, "Vzz_axis": "along c", "contact_hyperfine_field_T": null}, "Ir3": {"isomer_shift_mm_per_s": -1.27, "quadrupole_splitting_mm_per_s": -0.45, "Vzz_1e21_V_per_m2": -2.9, "asymmetry": 0, "Vzz_axis": "along c", "contact_hyperfine_field_T": null}}, "mean_isomer_shift_mm_per_s": -1.06}, "ground_state": {"method": "r²SCAN", "program": "dft", "energy_above_hull_meV_per_atom": 26, "magnetic_order": "ferromagnetic", "kind_of_order_is_decided_in_this_method": false}, "notes_on_the_results": {"notes": ["The parameters are for atoms at rest. Velocities are for the γ ray of 73 keV. The splitting has the sign of eQVzz, for the ground level's tabulated quadrupole moment Q of +751 mb (Stone, IAEA, INDC(NDS)-0833, 2021). A site's number counts its element's sites in the structure's order.", "At Ir1 the calculation gives a contact hyperfine field of −6.8 T, counted as positive along the crystal's net spin moment.", "At Ir2, a coarser mesh of k-points changes the quadrupole splitting by 0.01 mm/s.", "At Ir2 the calculation gives a contact hyperfine field of −73.8 T, counted as positive along the crystal's net spin moment.", "At Ir3 the calculation gives a contact hyperfine field of −0.2 T, counted as positive along the crystal's net spin moment.", "The isomer shift is against Ir metal, from the density at the nucleus by a straight line that is fitted to the measured shifts of 7 sites. So few sites make the known error itself unsure, and five of them are complex ions, which we calculated in salts of our own choice.", "The remaining notes are on the crystal's structure and ground state.", "The magnetic order is undecided, since the states that were compared may fill their orbitals differently."]}, "run_times": {"this_property": ["r²SCAN single point with electric field gradients (10 atoms, 2,888 k-points, spin-polarised): 2.0 min on 16 vCPUs (Intel Xeon).", "r²SCAN single point with electric field gradients on a coarser k-mesh as a check (10 atoms, 1,350 k-points, spin-polarised): 5.1 min on 4 vCPUs (Intel Xeon).", "Together these used 52 vCPU-minutes."]}}